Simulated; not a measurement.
{"formula": "SrPtIn", "space_group": "Pnma", "property": "vacancy", "of": {"defect": "In vacancy", "charge": 0}, "method": {"name": "r²SCAN supercell, relaxed in a fixed cell", "program": "dft", "known_error": "In 25 pure metals the vacancy's energy was 0.3 eV from the measured one on average and up to 1.1 eV off; no alloy or metallic compound was checked, and of magnetic compounds only two oxides, whose O vacancies were 0.3 and 0.9 eV too high."}, "notes": ["It is in a supercell of 48 atoms that repeats every 11.4 Å.", "In the compound the chemical potential of In is at most its element's, and wherever it is lower, the vacancy costs less by as much.", "The values leave out spin–orbit coupling."], "values": {"formation_energy_with_its_atom_put_in_its_element_eV": 1.66, "the_same_with_no_atom_moved_eV": 2.14, "element_as": "tetragonal In (space group I4/mmm)", "change_of_net_moment_muB": 0.0}, "structure": {"cell": {"a": 7.623, "b": 4.53, "c": 8.514}, "sites": [["Sr", "4c", 0.0304, 0.25, 0.1786], ["Pt", "4c", 0.2784, 0.25, 0.8795], ["In", "4c", 0.1463, 0.25, 0.5654]], "relaxed_in": "r²SCAN", "starting_structure": "a calculated one from the Materials Project"}, "ground_state": {"method": "r²SCAN", "program": "dft", "energy_above_hull_meV_per_atom": 0, "magnetic_order": "none"}, "notes_on_the_results": {"notes": ["Relaxing moves the nearest atoms: 4 Pt by 0.08 to 0.37 Å outwards; 2 In by 0.01 Å inwards.", "A learned potential (PET-OMat) gave DFT its first guess, and found no other low minimum by pushing the atoms around this vacancy. From the undistorted crystal, DFT reached the same energy."]}, "run_times": {"this_property": ["The learned potential PET-OMat, relaxations of a supercell with a vacancy (47 atoms, 1 defect position): 18 s on 16 vCPUs (AMD EPYC).", "r²SCAN relaxation in a fixed cell, 3 runs (16 k-points): from 26 s (47 atoms, 5 steps) to 57 s (48 atoms, 4 steps) on 16 vCPUs, summing to 2.0 min.", "r²SCAN single point, 7 runs: from 15 s (12 atoms, 500 k-points) to 3.1 min (47 atoms, 5×5×5 k-mesh) on 16 vCPUs, summing to 8.6 min.", "r²SCAN single point (12 atoms, 64 k-points): 24 s on 4 vCPUs (Intel Xeon).", "Together these used 2.9 vCPU-hours.", "Its runs, timed or not, include those on the perfect crystal, but not any shared ones behind its element's energy."]}}